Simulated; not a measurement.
{"formula": "W2C", "space_group": "Pbcn", "property": "thermal expansion", "method": {"name": "the quasi-harmonic approximation to first order (Grüneisen's relation), by finite displacements in r²SCAN", "program": "The DFT code for the forces and stresses, with our own scripts for the phonons and their sums", "known_error": "In our test of r²SCAN on 24 metals, mostly elements, the mean coefficient near 300 K was typically 10% from the measured one, and nine in ten were within 27%, while along an axis r²SCAN and PBEsol differed by up to 7 × 10⁻⁶/K in seven metals, and by 17 in a layered one."}, "notes": ["The phonons are frozen waves at 2 special wavevectors, in supercells of up to 24 atoms, with the crystal pulled and pushed by up to 0.8%.", "The modes and the stiffness are kept as at 0 K, so above 300 K a real crystal's coefficient usually rises further than these do.", "The full quasi-harmonic approximation, which lets the crystal soften as it swells and here, as a simplification, takes each frequency as a straight line in the strain, is no surer than the first order.", "In our test, a finer set of wavevectors typically moved the Grüneisen parameter of a group of modes by under 0.1, but by up to 0.4, and its mean frequency by up to 6%.", "The listed modes are at the volume of 0 K, and their Grüneisen parameters are for pressure from all sides. A single mode's is less sure than a group's, above all at a low frequency.", "In a metal the axes are much less sure than their mean.", "Left out are defects, melting and other changes of phase, and any anharmonicity beyond the modes' shift with strain.", "A mean coefficient is over the directions, and at one temperature unless a range is named. The bulk moduli are Reuss's bound. Those at 0 and 300 K are the static lattice's at those temperatures' volumes, so they have only the softening that comes from swelling. The modes are grouped by frequency, and their Grüneisen parameters are weighted by heat capacity. Those, the thermal pressures and any compliances are at the volume of 0 K with zero-point motion, and the mean coefficient is the thermal pressure over three times the modulus there.", "Wavevectors q are in the reciprocal axes of the conventional cell.", "The values leave out spin–orbit coupling."], "structure": {"cell": {"a": 4.716, "b": 6.079, "c": 5.207}, "sites": [["W", "8d", 0.244, 0.1232, 0.0811], ["C", "4c", 0, 0.3788, 0.25]], "relaxed_in": "r²SCAN", "starting_structure": "a calculated one from the Materials Project"}, "values": {"mean_linear_expansion_at_300_K_1e-6_per_K": 5.1, "expansion_by_axis_at_300_K_1e-6_per_K": {"a": 6.9, "b": 3.4, "c": 4.9}, "thermal_pressure_by_axis_at_300_K_MPa_per_K": {"a": 6.0, "b": 4.7, "c": 5.3}, "compliances_at_0_K_per_TPa": {"S11": 2.91, "S22": 2.39, "S33": 2.44, "S12": -1.0, "S13": -1.09, "S23": -0.33}, "mean_linear_expansion_by_temperature_1e-6_per_K": {"100 K": 3.2, "200 K": 4.4, "300 K": 5.1, "400 K": 5.5, "500 K": 5.7, "700 K": 6.0, "1000 K": 6.2, "1300 K": 6.3}, "mean_linear_expansion_from_300_to_1000_K_1e-6_per_K": 5.8, "fully_quasi_harmonic_expansion_at_300_K_1e-6_per_K": 5.2, "mean_gruneisen_parameter_at_300_K": 1.97, "mean_frequency_by_third_of_the_modes_cm-1": {"lowest": 110, "middle": 167, "highest": 668}, "gruneisen_parameter_by_third_of_the_modes": {"lowest": 2.0, "middle": 2.1, "highest": 1.7}, "part_of_mean_expansion_by_third_of_the_modes_1e-6_per_K": {"lowest": 2.1, "middle": 2.1, "highest": 0.8}, "thermal_pressure_at_300_K_MPa_per_K": 5.3, "zero_point_swelling_percent_of_volume": 0.39, "volume_at_300_K_Å3_per_atom": 12.53, "density_at_300_K_g_per_cm3": 16.78, "static_bulk_modulus_GPa": 351, "bulk_modulus_at_0_K_GPa": 346, "bulk_modulus_at_300_K_GPa": 343, "heat_capacity_at_constant_pressure_at_300_K_J_per_K_mol_atoms": 20.3, "specific_heat_at_300_K_J_per_g_K": 0.16, "electrons_part_of_heat_capacity_J_per_K_mol_atoms": 0.3, "calculated_wavevectors": [{"at": "q = (0, 1/2, 0)", "percent_of_zone": 50.0, "modes_as_cm-1_and_gruneisen_parameter": [[78, 1.1], [78, 1.1], [90, 1.8], [90, 1.8], [103, 2.7], [103, 2.7], [120, 2.7], [120, 2.7], [122, 2.5], [122, 2.5], [134, 1.4], [134, 1.4], [139, 2.4], [139, 2.4], [146, 2.3], [146, 2.3], [150, 2.5], [150, 2.5], [164, 1.9], [164, 1.9], [167, 1.8], [167, 1.8], [223, 1.79], [223, 1.79], [620, 1.86], [620, 1.86], [637, 1.8], [637, 1.8], [670, 1.6], [670, 1.6], [679, 1.73], [679, 1.73], [701, 1.69], [701, 1.69], [714, 1.51], [714, 1.51]]}, {"at": "q = (1/2, 1/2, 0)", "percent_of_zone": 50.0, "modes_as_cm-1_and_gruneisen_parameter": [[92, 2.9], [92, 2.9], [105, 1.4], [105, 1.4], [107, 2.1], [107, 2.1], [111, 1.6], [111, 1.6], [115, 2.2], [115, 2.2], [137, 1.9], [137, 1.9], [137, 1.9], [137, 1.9], [147, 2.4], [147, 2.4], [157, 2.6], [157, 2.6], [174, 1.53], [174, 1.53], [198, 1.85], [198, 1.85], [203, 1.91], [203, 1.91], [622, 1.81], [622, 1.81], [624, 1.79], [624, 1.79], [662, 1.61], [662, 1.61], [669, 1.67], [669, 1.67], [697, 1.64], [697, 1.64], [717, 1.57], [717, 1.57]]}]}, "measured": ["Measured on W2C (hexagonal close-packed, P63/mmc): density 17.2 g/cm³ (directly measured density).", "Measured on W2C (β): density 17.2 g/cm³.", "Measured: linear thermal expansion coefficient 5.8 10⁻⁶/K (orthorhombic)."], "ground_state": {"method": "r²SCAN", "program": "dft", "energy_above_hull_meV_per_atom": 110, "magnetic_order": "none"}, "notes_on_the_results": {"notes": ["The wavevectors were chosen by the learned potentials PET-OMAD and PET-MAD, which give 3.9 and 4.8 × 10⁻⁶/K for the mean coefficient, on structures that the potentials relaxed and DFT didn't. To judge by them, this set may miss the mean coefficient by 0.2 × 10⁻⁶/K, and an axis by 0.6.", "No mode at these wavevectors has a negative Grüneisen parameter.", "In DFT the crystal has no imaginary mode at the wavevectors that were calculated for these numbers, near the volume that zero-point motion gives it. The electrons are smeared by 0.25 eV, which can hide an instability that comes from states near the Fermi level. The crystal is stable throughout the zone in the learned potentials PET-OMAD, PET-MAD and PET-OMat, on structures that the potentials relaxed and DFT didn't.", "A separate calculation of its harmonic spectrum, by frozen waves, found no imaginary mode at its own wavevectors."]}, "run_times": {"this_property": ["The learned potential PET-OMAD, relaxation, and quasi-harmonic phonons in supercells (12-atom unit cell): 2.0 min on 4 vCPUs (AMD EPYC).", "The learned potential PET-MAD, relaxation, and quasi-harmonic phonons in supercells (12-atom unit cell): 2.4 min on 4 vCPUs (AMD EPYC).", "The learned potential PET-OMat, relaxation, and quasi-harmonic phonons in supercells (12-atom unit cell): 2.9 min on 4 vCPUs (AMD EPYC).", "r²SCAN single point, 24 runs (12 atoms, 420 k-points): 18 to 40 s each on 4 vCPUs (AMD EPYC), summing to 12 min.", "r²SCAN single point, 60 runs (24 atoms, 100 k-points): 20 to 33 s each on 16 vCPUs (AMD EPYC), summing to 26 min.", "Together these used 8.4 vCPU-hours."]}}